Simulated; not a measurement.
{"property": "XPS core-level shifts at a defect", "host": "silicon", "formula": "Si", "space_group": "Fd-3m", "defect": "Pt on a site of Si next to an interstitial Na", "symbol": "Pt_Si–Na_i(+1)", "charge": 1, "series": ["Core-level shifts of Na in silicon", "Core-level shifts of the host's atoms around a guest on a site of Si next to an interstitial Na in silicon"], "method": "Every value is calculated by DFT, and not measured, in the plane-wave PAW program VASP 6.6.1. The cell has 216 sites, on a lattice from r²SCAN in our DFT code, with one mean-value k-point, a cutoff of 320 eV, a finer grid for the density than usual and the PAW files Na_pv, Pt and Si_GW. The start is the lowest state of this charge in an earlier search of many sites, shapes and spins, in r²SCAN and HSE06. Its relaxation is in the meta-GGA r²SCAN, as a closed shell. That state's bonds, charges and core levels are used to choose at most three atoms, within 5.5 Å of the defect. On that structure, r²SCAN, the screened hybrid HSE06 and the GGA PBEsol give each one's binding energy as the difference of two total energies (ΔSCF), without and with a whole core hole. Its electron leaves the cell, the valence electrons relax, and the atoms and the other core electrons are held. The hole has no spin, and there is no spin–orbit coupling. Such an energy holds a constant of the PAW file, so only its shift is given, from a reference in the same supercell. Our own code aligns each cell with the perfect one by its far atoms' core levels, and takes out the potential of a charged defect's images, as Kumagai and Oba's point charges (Phys. Rev. B 89, 195205) in the crystal's calculated static permittivity. The warm-ups start from neutral atoms' density, which in a charged cell draws a harmless warning from VASP's mixer (BRMIX).", "definitions": "A positive shift is to a higher binding energy. It's that between two peaks of one sample, with one Fermi level, in the limit of few defects. A defect that moves the Fermi level also moves all the peaks together, which isn't counted. A charged defect's own potential is counted, with no screening by free carriers or by a nearby defect of the other sign. The initial-state part is from the Kohn–Sham core level in the ground state, and the screening part is the rest, which is negative where the electrons screen the hole better than at the reference. The final state is the one that an SCF with a closed shell reached, and there are no satellites, widths or intensities. Few atoms lie beside a dilute defect, so a shift doesn't show that its peak could be seen. A small v is a vacancy.", "lab_check": "This method missed its lab check, whose mark was a mean miss of 25%. On 36 shifts of a host's atom with one or two known bonds changed, r²SCAN's mean miss was 0.63 eV, or 56% of the measured shifts' mean size (59% in HSE06 and 52% in PBEsol). Of the 34 that were measured at 0.3 eV or more, it gave 33 the right sign and 1 almost no shift, but it gave the smaller shift of Si–H in silicon the wrong sign. All are lines of O, C, Si, Ge or As, so no metal's line was checked, and none was measured at a lone defect in a bulk crystal. They are of the same bond at a surface, at an interface or in a film, where its strain, screening and charge differ. Our shift was too large in 13 of the 14 where our defect was charged (mostly O–H), and too small in 15 of the 22 where it was neutral. On 6 shifts between two forms of a guest, mostly in heavily doped or implanted samples, r²SCAN's mean miss was 2.55 eV (89%), with every sign right. Most of that miss is from two shifts in SiO₂ between forms of opposite charge, which it made about 2.5 times too large.", "known_error": "In our tests in r²SCAN, a cell about twice as large moved 35 shifts at 16 charged defects by a mean 0.02 eV (1.5% of their mean size) and at most 0.08, and 12 shifts at 6 neutral ones by a mean 0.04 eV (6%) and at most 0.15, at a deep defect in silicon. A cutoff of 600 eV with harder PAW files for the light elements moved 20 shifts by a mean 0.01 eV (0.7%). Like atoms' core levels in the perfect cells differ by up to 0.04 eV, and mostly by under 0.01, so a shift of under 0.1 eV means little. Searching 61 defects again, with three times the random moves, found a lower state at 7 of their 183 stable charges (4%).", "notes": ["In the search for starts, another spin was too close to this closed shell to tell which is lower.", "Of the reference Pt_Si(0): In the search for starts, another spin was too close to this closed shell to tell which is lower.", "With one k-point, atoms that should be alike beside a deep defect in silicon can differ in their places and shifts, and the most shifted of them is the one given. ", "In our tests on a few gas molecules, the frozen core of this PAW file for Si made Si 2p shifts about 10% larger than all-electron ΔSCF's in PySCF with bonds to F or Cl, and about 20% with bonds to O."], "lines": [{"line": "Pt 4f", "atom": "Pt1", "which": "the defect's own Pt", "neighbours_in_r²SCAN": "4 Si at 2.33 to 2.40 Å and 1 Na at 2.68 Å", "against": "the line of Pt_Si(0) in the same crystal", "no_value": {"r²SCAN": "With the core hole, the far atoms feel about half of the usual charge or less, by a rough test of ours. So unless a filled defect level is only polarised, the valence band may have given the defect much of an electron, leaving a hole spread over the cell, whose energy this cell can't give."}}, {"line": "Na 1s", "atom": "Na2", "which": "the defect's own Na", "neighbours_in_r²SCAN": "9 Si at 2.50 to 2.79 Å and 1 Pt at 2.68 Å", "against": "the line of Na_i(+1) in the same crystal", "shift_eV": {"r²SCAN": -0.36, "HSE06": -0.33, "PBEsol": -0.37}, "agreement_between_methods": "The three methods agree on the sign. They span 0.04 eV, or 11% of their mean size.", "parts_in_r²SCAN_eV": {"initial_state": -0.3, "screening": -0.06}, "alignment_and_images_included_in_r²SCAN_eV": -0.01, "reference_sites_in_r²SCAN": [{"neighbours": "10 Si at 2.50 to 2.78 Å"}]}, {"line": "Si 2p", "atom": "Si5", "which": "the Si whose bonds the defect changes most, or one of several such, which is on or near a site of its own, 2.4 Å from the nearest part of the defect", "neighbours_in_r²SCAN": "3 Si at 2.30 to 2.51 Å, 1 Pt at 2.39 Å and 1 Na at 2.58 Å", "against": "the line of Si in the perfect crystal", "note": "With the hole the far atoms feel only part of the charge that they do of a hole in the perfect crystal (66% in r²SCAN and 61% in PBEsol). So some charge may have fallen towards that hole, or another final state may lie close by, and this shift is less sure.", "shift_eV": {"r²SCAN": 0.4, "HSE06": 0.48, "PBEsol": 0.37}, "agreement_between_methods": "The three methods agree on the sign. They span 0.11 eV, or 26% of their mean size.", "parts_in_r²SCAN_eV": {"initial_state": 0.66, "screening": -0.26}, "alignment_and_images_included_in_r²SCAN_eV": 0.22, "reference_sites_in_r²SCAN": [{"neighbours": "4 Si at 2.36 Å"}]}], "structure_in_r²SCAN": {"shape": "One Pt lies on a 4-fold site of Si, with 4 Si at 2.33 to 2.40 Å and 1 Na at 2.68 Å. One Na lies between the sites, with 9 Si at 2.50 to 2.79 Å and 1 Pt at 2.68 Å. Those two atoms are 2.68 Å apart.", "largest_force_eV_per_Å": 0.02, "triplet_above_the_closed_shell_at_this_structure_and_k_point_eV": 0.45, "nearest_and_most_shifted_atoms": {"columns": "atom, x, y and z (Å from the defect's middle), and initial-state shift (eV; Na 1s, Pt 4f and Si 2p) from its own site in the perfect crystal, or for one of the defect's own atoms from its reference", "rows": ["Pt1 -1.338 0.043 -0.045 +0.22", "Na2 1.338 -0.042 0.045 -0.30", "Si3 -2.731 -1.437 -1.190 +0.55", "Si4 -2.729 1.195 1.432 +0.55", "Si5 -0.280 -1.470 1.467 +0.66", "Si6 -0.053 1.478 -1.471 -0.10", "Si7 2.785 1.398 1.486 +0.51", "Si8 2.784 -1.484 -1.397 +0.51", "Si9 1.299 -0.050 2.797 +0.47", "Si10 1.301 -2.798 0.050 +0.47", "Si11 4.125 -0.052 0.053 +0.39", "Si12 1.387 -0.009 -2.747 +0.30", "Si13 1.390 2.751 0.011 +0.30", "Si14 -4.034 -0.039 -2.619 +0.29", "Si15 -4.035 2.623 0.039 +0.28", "Si16 -1.349 -2.741 -2.629 +0.32"]}, "references": {"Na_i(+1)": "One Na lies between the sites, with 10 Si at 2.50 to 2.78 Å.", "Pt_Si(0)": "One Pt lies on a 4-fold site of Si, with 4 Si at 2.33 to 2.35 Å."}, "primitive_cell_Å": ["0.0000 2.7221 -2.7221", "-2.7221 -2.7221 0.0000", "0.0000 2.7221 2.7221"], "supercell_matrix": [[-3, -6, -3], [-3, 0, 3], [-3, 0, -3]], "nearest_image_Å": 16.3}, "run_times": ["r²SCAN relaxation in VASP, with core levels and a triplet's single point, 3 runs (216 to 217 atoms): 602 to 1,396 s each on 16 vCPUs (AMD EPYC).", "r²SCAN relaxation of the perfect cell in VASP, with core levels (216 atoms): 389 s on 16 vCPUs (AMD EPYC).", "r²SCAN single point in VASP, and its Bader charges in critic2 (216 atoms): 1,097 s on 16 vCPUs (AMD EPYC).", "r²SCAN single points without a core hole and with each, in VASP, from a semilocal warm-up, 4 runs (216 to 217 atoms): 454 to 1,928 s each on 16 vCPUs (AMD EPYC).", "HSE06 single point without a core hole, in VASP, from a semilocal warm-up, 3 runs (216 to 217 atoms): 643 to 1,757 s each on 16 vCPUs (AMD EPYC, Intel Xeon).", "HSE06 single point with a core hole, in VASP, from a semilocal warm-up, 4 runs (216 to 217 atoms): 834 to 1,526 s each on 16 vCPUs (AMD EPYC).", "PBEsol single points without a core hole and with each, in VASP, from a semilocal warm-up, 3 runs (216 to 217 atoms): 262 to 1,176 s each on 16 vCPUs (AMD EPYC).", "PBEsol single point without a core hole, in VASP, from a semilocal warm-up (216 atoms): 176 s on 16 vCPUs (AMD EPYC)."]}